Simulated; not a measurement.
{"material": "PtSn₂ on AlN(10-10)", "family": "contacts to nitride semiconductors", "design": {"semiconductor": "AlN", "face": "(10-10)", "contact": "PtSn2"}, "name": "PtSn₂ on AlN(10-10)", "semiconductor": "AlN", "semiconductor_face": "(10-10)", "contact": "PtSn2", "contact_structure": "relaxed from COD 1539835", "contact_space_group": "Fm-3m", "spin": "none, so any magnetic order is left out", "terminating_element": null, "segregated_element": null, "method": "Periodic cells of alternating semiconductor and contact, each with two interfaces and its own orientation of the contact, which takes the strain. The learned potential PET-MAD chose each cell's endings and arrangement. Our DFT code then relaxed all but the semiconductor's middle in r²SCAN (with that build's own PAW datasets, at 570 eV). That build's own runs of the bulk crystals set its energies and levels against tables of the crystals' lattices, energies of formation and HSE06 band edges. Those tables and the comparison with measurements were made beforehand, with older builds of our DFT code. The potential searched the cell twice, on slabs with 6 and with 12 Å of the contact, and the first structure was kept unless the second was over 0.02 J/m² lower by that potential. A barrier joins r²SCAN's Fermi level to the bulk's HSE06 band edges through the electrostatic potential in that middle, with spin–orbit coupling in the valence edge. It and the interface energy are means of the cell's two interfaces. The interface energy is against the bulk semiconductor and the strained contact, whose strain energy is the learned potential's, at the chemical potentials given, which are in the middle of any range that is left free, and against the pure element for any added atoms. That with no reservoir has each cell at the potentials that favour it least, of those that the two crystals allow. A relaxation has settled once its forces are under 0.12 eV/Å and the next step promises under 0.03 eV, or once they are under 0.35 eV/Å and two steps have gained under 0.03 eV.", "check_against_measurements": {"summary": "This method failed its comparison with measurements on such contacts. Against published electron barriers of 13 contacts on GaN and AlN, it was 1.16 eV off (root mean square), though studies of n-type and p-type layers differ by more than that among themselves. Within one study, the difference between two contacts was 1.00 eV off, which is worse than the 0.42 eV of predicting none. AlGaN₂, BN, most compounds and interface energies are unchecked. That comparison came before the search was made to favour stoichiometric faces, and a rerun of most of its cases was still worse than predicting none. The calculated gaps of GaN and AlN are 3.15 and 5.61 eV, against a measured 3.43 (Liu et al., MRS Proceedings) and 6.02 (Physical Review B 82, 075208, 2010). So these values are this method's, and aren't known to be a real contact's.", "properties": {}}, "notes": ["with one cell, the barrier is that of the arrangement found, and another search could give a different one", "every interface is clean and at 0 K; the search lets the outer 3 to 4 Å of each crystal mix, which for a reactive metal can take up most or all of the contact, as that may be only 11 Å thick", "the search is short and can miss the lowest arrangement, and the barriers have no image lowering or band bending", "the k-mesh is shifted to leave out the zone's centre, so states at a band's very edge aren't sampled; a negative barrier means that the Fermi level lies in the band, and its size is rough", "VASP supplied the band edges' small steps from the k-mesh to the true extrema, and the spin–orbit shift", "in choosing the cells, any more or less N than a stoichiometric face has was priced at whichever end of the semiconductor's range of chemical potentials favours it least"], "electron_barrier_eV": 2.82, "hole_barrier_eV": 2.79, "hse06_band_gap_eV": 5.61, "interface_energy_J_per_m2": 2.09, "interface_energy_with_no_reservoir_J_per_m2": 2.09, "values_are": "means over the cells", "cells_without_a_result": 0, "barrier_standard_error_eV": 0.27, "barrier_standard_error_is": "from the 0.27 eV by which such a contact's cells usually scatter", "chemical_potentials_against_the_elements_eV": {"Al": -1.63, "N": -1.63, "Pt": -0.78, "Sn": -0.39}, "cells": [{"contact_face": "(100)", "contact_strains_percent": [2.3, -4.1], "area_angstrom2": 61.8, "formula": "Al72N72Pt14Sn28", "electron_barrier_eV": 2.82, "hole_barrier_eV": 2.79, "interface_energy_J_per_m2": 2.09, "k_mesh": [4, 4, 1], "largest_force_eV_per_angstrom": 0.118, "relaxation_settled": true, "thickest_mixed_layer_angstrom": 0.0, "contact_atoms": 42, "contact_atoms_over_3.6_angstrom_from_the_semiconductors": 29, "structure_from_the_learned_potential": {"lattice_angstrom": [[-6.212, 0.0, 0.0], [-3.106, -9.947, 0.0], [2.796, -0.977, 40.132]], "species": ["Sn", "Sn", "Sn", "Sn", "Sn", "Sn", "Pt", "Pt", "Pt", "Pt", "Sn", "Sn", "Sn", "Sn", "Al", "Al", "N", "N", "Al", "Al", "N", "N", "N", "N", "Al", "Al", "Al", "Al", "N", "N", "Al", "Al", "N", "N", "N", "N", "Al", "Al", "N", "N", "N", "N", "Al", "Al", "Al", "Al", "Al", "N", "Al", "N", "Al", "N", "Al", "N", "Al", "N", "Al", "N", "Al", "N", "Al", "N", "Al", "N", "Al", "N", "Al", "N", "Al", "N", "Al", "N", "Al", "N", "Al", "N", "Al", "N", "Al", "N", "Al", "N", "Al", "N", "Al", "N", "Al", "N", "Al", "N", "Al", "N", "Al", "N", "Al", "N", "Al", "N", "Al", "N", "Al", "N", "Al", "N", "Al", "N", "Al", "N", "Al", "N", "Al", "N", "Al", "N", "Al", "N", "Al", "N", "Al", "N", "Al", "N", "Al", "N", "Al", "N", "Al", "Al", "Al", "Al", "N", "N", "N", "N", "Al", "N", "Al", "Al", "N", "N", "N", "Al", "N", "Al", "Al", "N", "Al", "N", "Al", "N", "Al", "Al", "N", "Al", "N", "Al", "N", "N", "Sn", "Pt", "Sn", "Sn", "Sn", "Sn", "Sn", "Pt", "Pt", "Pt", "Sn", "Sn", "Sn", "Sn", "Sn", "Sn", "Pt", "Pt", "Pt", "Sn", "Sn", "Sn", "Sn", "Sn", "Sn", "Pt", "Pt", "Pt"], "cartesian_positions_angstrom": [[-6.129, -3.035, -16.692], [-3.149, -3.042, -16.691], [-3.154, -6.157, -16.605], [-6.124, -6.159, -16.598], [-6.188, -9.608, -16.512], [-3.094, -9.615, -16.511], [-7.752, -7.798, -15.204], [-1.536, -1.521, -15.142], [-4.664, -9.457, -13.37], [-4.652, -4.868, -13.337], [-3.239, -2.456, -13.336], [-6.123, -2.526, -13.316], [-3.211, -7.196, -13.272], [-6.097, -7.191, -13.266], [-0.101, 0.014, -11.254], [-3.01, 0.014, -11.25], [-3.105, -1.872, -11.226], [-6.218, -1.872, -11.226], [-3.191, -4.977, -11.18], [-6.13, -4.977, -11.177], [-3.098, -6.853, -11.125], [-6.221, -6.851, -11.122], [-7.768, -9.366, -10.462], [-1.555, -4.376, -10.427], [-1.555, -2.486, -10.351], [-7.766, -7.475, -10.302], [-4.66, -2.437, -10.31], [-4.658, -7.47, -10.261], [-4.66, -9.343, -10.234], [-4.66, -4.325, -10.234], [-4.66, 0.016, -8.547], [-7.766, -4.969, -8.535], [-1.554, -1.911, -8.549], [-4.66, -1.869, -8.533], [-7.766, -6.873, -8.526], [-4.659, -6.856, -8.497], [-1.554, -0.016, -8.47], [-4.66, -4.965, -8.461], [-3.096, -9.351, -7.634], [-6.224, -9.351, -7.634], [-3.093, -4.374, -7.629], [-6.227, -4.374, -7.629], [-6.213, -2.476, -7.624], [-3.107, -2.476, -7.624], [-6.215, -7.452, -7.607], [-3.104, -7.452, -7.607], [-3.101, -4.96, -5.818], [-3.104, -6.859, -5.832], [-6.217, -4.96, -5.818], [-6.213, -6.859, -5.832], [-3.1, -9.936, -5.821], [-6.212, -1.886, -5.842], [-6.217, -9.935, -5.821], [-3.106, -1.886, -5.842], [-4.659, -7.446, -4.931], [-4.659, -9.345, -4.931], [-7.765, -7.446, -4.931], [-7.765, -9.345, -4.931], [-1.553, -2.472, -4.931], [-1.553, -4.371, -4.931], [-4.659, -2.472, -4.931], [-4.659, -4.371, -4.931], [-1.553, -4.959, -3.138], [-7.765, -6.858, -3.138], [-4.659, -4.959, -3.138], [-4.659, -6.858, -3.138], [-7.765, -9.932, -3.138], [-4.659, -1.885, -3.138], [-4.659, -9.932, -3.138], [-1.553, -1.885, -3.138], [-3.106, -7.446, -2.242], [-3.106, -9.345, -2.242], [-6.212, -7.446, -2.242], [-6.212, -9.345, -2.242], [-6.212, -2.472, -2.242], [-6.212, -4.371, -2.242], [-3.106, -2.472, -2.242], [-3.106, -4.371, -2.242], [-6.212, -4.959, -0.448], [-6.212, -6.858, -0.448], [-3.106, -4.959, -0.448], [-3.106, -6.858, -0.448], [-6.212, -9.932, -0.448], [-3.106, -1.885, -0.448], [-3.106, -9.932, -0.448], [-6.212, -1.885, -0.448], [-7.765, -7.446, 0.448], [-7.765, -9.345, 0.448], [-4.659, -7.446, 0.448], [-4.659, -9.345, 0.448], [-4.659, -2.472, 0.448], [-4.659, -4.371, 0.448], [-1.553, -2.472, 0.448], [-1.553, -4.371, 0.448], [-4.659, -4.959, 2.242], [-4.659, -6.858, 2.242], [-1.553, -4.959, 2.242], [-7.765, -6.858, 2.242], [-4.659, -9.932, 2.242], [-1.553, -1.885, 2.242], [-7.765, -9.932, 2.242], [-4.659, -1.885, 2.242], [-6.212, -7.446, 3.138], [-6.212, -9.345, 3.138], [-3.106, -7.446, 3.138], [-3.106, -9.345, 3.138], [-3.106, -2.472, 3.138], [-3.106, -4.371, 3.138], [-6.212, -2.472, 3.138], [-6.212, -4.371, 3.138], [-3.106, -4.959, 4.931], [-3.106, -6.858, 4.931], [-6.212, -4.959, 4.931], [-6.212, -6.858, 4.931], [-3.106, -9.932, 4.931], [-6.212, -1.885, 4.931], [-6.212, -9.932, 4.931], [-3.106, -1.885, 4.931], [-4.657, -7.447, 5.822], [-4.66, -9.345, 5.838], [-7.763, -7.445, 5.821], [-7.765, -9.343, 5.834], [-1.559, -2.475, 5.815], [-1.554, -4.373, 5.841], [-4.654, -2.477, 5.813], [-4.659, -4.375, 5.84], [-4.66, 0.014, 7.613], [-1.555, 0.016, 7.621], [-4.657, -4.963, 7.626], [-7.765, -4.96, 7.628], [-4.65, -1.887, 7.614], [-1.569, -1.887, 7.62], [-7.754, -6.857, 7.632], [-4.651, -6.86, 7.633], [-6.213, -2.493, 8.442], [-3.103, -9.33, 8.52], [-6.202, -7.453, 8.504], [-3.093, -7.444, 8.504], [-6.22, -9.352, 8.534], [-6.21, -4.387, 8.543], [-3.109, -4.376, 8.547], [-3.113, -2.481, 8.517], [-6.21, -1.85, 10.195], [-6.216, 0.027, 10.305], [-3.119, 0.01, 10.323], [-6.178, -6.862, 10.335], [-3.105, -4.96, 10.345], [-3.07, -6.857, 10.342], [-6.209, -4.974, 10.353], [-3.127, -1.886, 10.391], [-1.481, -2.472, 11.119], [-4.756, -2.497, 11.148], [-4.672, -9.362, 11.17], [-4.622, -7.503, 11.17], [-1.56, -4.334, 11.186], [-7.725, -7.469, 11.19], [-4.656, -4.384, 11.223], [-7.777, -9.33, 11.23], [-4.52, -0.196, 13.29], [-6.218, -2.158, 13.326], [-1.701, -0.143, 13.344], [-4.526, -4.147, 13.472], [-1.687, -4.251, 13.463], [-6.821, -6.882, 13.895], [-3.708, -7.488, 13.926], [-8.052, -8.702, 15.524], [-1.792, -2.275, 15.511], [-4.967, -5.744, 15.572], [-3.382, -0.595, 16.89], [-0.256, -0.579, 16.903], [-3.387, -3.925, 16.936], [-6.485, -3.944, 16.965], [-3.393, -7.232, 17.174], [-6.503, -7.258, 17.18], [-1.839, -5.554, 18.713], [-4.947, -2.244, 18.583], [-4.939, -8.956, 18.688], [-3.399, -3.875, 20.216], [-3.403, -0.627, 20.252], [-0.272, -0.63, 20.258], [-3.383, -7.29, 20.322], [-6.504, -7.288, 20.319], [-6.491, -3.876, 20.226], [-4.944, -5.572, 21.768], [-1.841, -2.228, 21.843], [-8.05, -8.971, 21.897]]}, "structure_relaxed_in_r2scan": {"lattice_angstrom": [[-6.212, 0.0, 0.0], [-3.106, -9.947, 0.0], [2.718, -0.825, 40.117]], "species": ["Sn", "Sn", "Sn", "Sn", "Sn", "Sn", "Pt", "Pt", "Pt", "Pt", "Sn", "Sn", "Sn", "Sn", "Al", "Al", "N", "N", "Al", "Al", "N", "N", "N", "N", "Al", "Al", "Al", "Al", "N", "N", "Al", "Al", "N", "N", "N", "N", "Al", "Al", "N", "N", "N", "N", "Al", "Al", "Al", "Al", "Al", "N", "Al", "N", "Al", "N", "Al", "N", "Al", "N", "Al", "N", "Al", "N", "Al", "N", "Al", "N", "Al", "N", "Al", "N", "Al", "N", "Al", "N", "Al", "N", "Al", "N", "Al", "N", "Al", "N", "Al", "N", "Al", "N", "Al", "N", "Al", "N", "Al", "N", "Al", "N", "Al", "N", "Al", "N", "Al", "N", "Al", "N", "Al", "N", "Al", "N", "Al", "N", "Al", "N", "Al", "N", "Al", "N", "Al", "N", "Al", "N", "Al", "N", "Al", "N", "Al", "N", "Al", "N", "Al", "N", "Al", "Al", "Al", "Al", "N", "N", "N", "N", "Al", "N", "Al", "Al", "N", "N", "N", "Al", "N", "Al", "Al", "N", "Al", "N", "Al", "N", "Al", "Al", "N", "Al", "N", "Al", "N", "N", "Sn", "Pt", "Sn", "Sn", "Sn", "Sn", "Sn", "Pt", "Pt", "Pt", "Sn", "Sn", "Sn", "Sn", "Sn", "Sn", "Pt", "Pt", "Pt", "Sn", "Sn", "Sn", "Sn", "Sn", "Sn", "Pt", "Pt", "Pt"], "cartesian_positions_angstrom": [[-6.089, -3.25, -16.591], [-3.094, -3.182, -16.64], [-3.17, -6.226, -16.531], [-6.142, -6.314, -16.619], [-6.175, -9.741, -16.444], [-3.064, -9.739, -16.522], [-7.764, -7.899, -15.176], [-1.463, -1.633, -15.15], [-4.724, -9.468, -13.382], [-4.626, -4.876, -13.334], [-3.258, -2.359, -13.334], [-6.069, -2.549, -13.292], [-3.218, -7.18, -13.278], [-6.107, -7.181, -13.268], [-0.112, 0.032, -11.273], [-3.018, 0.03, -11.265], [-3.103, -1.844, -11.176], [-6.214, -1.841, -11.194], [-3.189, -4.948, -11.23], [-6.125, -4.94, -11.227], [-3.104, -6.831, -11.115], [-6.221, -6.819, -11.12], [-7.775, -9.341, -10.454], [-1.553, -4.36, -10.413], [-1.553, -2.471, -10.35], [-7.769, -7.448, -10.317], [-4.658, -2.427, -10.307], [-4.662, -7.445, -10.275], [-4.667, -9.319, -10.227], [-4.658, -4.311, -10.23], [-4.663, 0.03, -8.574], [-7.765, -4.954, -8.565], [-1.552, -1.895, -8.53], [-4.66, -1.856, -8.515], [-7.765, -6.86, -8.518], [-4.661, -6.841, -8.49], [-1.556, 0.001, -8.487], [-4.659, -4.951, -8.484], [-3.096, -9.34, -7.629], [-6.228, -9.341, -7.63], [-3.092, -4.366, -7.625], [-6.227, -4.366, -7.624], [-6.212, -2.467, -7.628], [-3.106, -2.467, -7.63], [-6.215, -7.441, -7.617], [-3.105, -7.441, -7.618], [-3.101, -4.957, -5.832], [-3.105, -6.856, -5.824], [-6.217, -4.958, -5.831], [-6.213, -6.856, -5.824], [-3.1, -9.932, -5.834], [-6.212, -1.883, -5.83], [-6.218, -9.932, -5.834], [-3.105, -1.884, -5.831], [-4.659, -7.446, -4.931], [-4.659, -9.345, -4.931], [-7.765, -7.446, -4.931], [-7.765, -9.345, -4.931], [-1.553, -2.472, -4.931], [-1.553, -4.371, -4.931], [-4.659, -2.472, -4.931], [-4.659, -4.371, -4.931], [-1.553, -4.959, -3.138], [-7.765, -6.858, -3.138], [-4.659, -4.959, -3.138], [-4.659, -6.858, -3.138], [-7.765, -9.932, -3.138], [-4.659, -1.885, -3.138], [-4.659, -9.932, -3.138], [-1.553, -1.885, -3.138], [-3.106, -7.446, -2.242], [-3.106, -9.345, -2.242], [-6.212, -7.446, -2.242], [-6.212, -9.345, -2.242], [-6.212, -2.472, -2.242], [-6.212, -4.371, -2.242], [-3.106, -2.472, -2.242], [-3.106, -4.371, -2.242], [-6.212, -4.959, -0.448], [-6.212, -6.858, -0.448], [-3.106, -4.959, -0.448], [-3.106, -6.858, -0.448], [-6.212, -9.932, -0.448], [-3.106, -1.885, -0.448], [-3.106, -9.932, -0.448], [-6.212, -1.885, -0.448], [-7.765, -7.446, 0.448], [-7.765, -9.345, 0.448], [-4.659, -7.446, 0.448], [-4.659, -9.345, 0.448], [-4.659, -2.472, 0.448], [-4.659, -4.371, 0.448], [-1.553, -2.472, 0.448], [-1.553, -4.371, 0.448], [-4.659, -4.959, 2.242], [-4.659, -6.858, 2.242], [-1.553, -4.959, 2.242], [-7.765, -6.858, 2.242], [-4.659, -9.932, 2.242], [-1.553, -1.885, 2.242], [-7.765, -9.932, 2.242], [-4.659, -1.885, 2.242], [-6.212, -7.446, 3.138], [-6.212, -9.345, 3.138], [-3.106, -7.446, 3.138], [-3.106, -9.345, 3.138], [-3.106, -2.472, 3.138], [-3.106, -4.371, 3.138], [-6.212, -2.472, 3.138], [-6.212, -4.371, 3.138], [-3.106, -4.959, 4.931], [-3.106, -6.858, 4.931], [-6.212, -4.959, 4.931], [-6.212, -6.858, 4.931], [-3.106, -9.932, 4.931], [-6.212, -1.885, 4.931], [-6.212, -9.932, 4.931], [-3.106, -1.885, 4.931], [-4.656, -7.447, 5.832], [-4.659, -9.346, 5.828], [-7.762, -7.446, 5.83], [-7.764, -9.344, 5.824], [-1.558, -2.474, 5.829], [-1.553, -4.372, 5.832], [-4.652, -2.477, 5.826], [-4.658, -4.374, 5.832], [-4.655, 0.014, 7.619], [-1.548, 0.016, 7.629], [-4.65, -4.96, 7.637], [-7.759, -4.957, 7.638], [-4.641, -1.886, 7.611], [-1.564, -1.886, 7.618], [-7.741, -6.855, 7.622], [-4.637, -6.859, 7.624], [-6.206, -2.49, 8.463], [-3.095, -9.329, 8.506], [-6.187, -7.446, 8.519], [-3.076, -7.44, 8.517], [-6.213, -9.348, 8.52], [-6.204, -4.381, 8.531], [-3.102, -4.372, 8.538], [-3.106, -2.477, 8.548], [-6.2, -1.847, 10.194], [-6.203, 0.027, 10.308], [-3.112, 0.017, 10.328], [-6.145, -6.851, 10.32], [-3.093, -4.949, 10.363], [-3.034, -6.848, 10.322], [-6.2, -4.958, 10.368], [-3.117, -1.877, 10.389], [-1.466, -2.461, 11.159], [-4.748, -2.488, 11.18], [-4.658, -9.344, 11.14], [-4.581, -7.484, 11.18], [-1.55, -4.321, 11.179], [-7.686, -7.463, 11.208], [-4.649, -4.366, 11.218], [-7.77, -9.324, 11.209], [-4.511, -0.191, 13.315], [-6.239, -2.163, 13.34], [-1.7, -0.13, 13.306], [-4.539, -4.171, 13.534], [-1.703, -4.233, 13.508], [-6.965, -6.891, 13.867], [-3.834, -7.454, 13.911], [-8.157, -8.694, 15.528], [-1.884, -2.324, 15.678], [-5.106, -5.829, 15.619], [-3.481, -0.596, 16.886], [-0.329, -0.606, 16.94], [-3.499, -3.99, 16.971], [-6.554, -3.985, 17.008], [-3.494, -7.267, 17.184], [-6.614, -7.311, 17.22], [-1.938, -5.611, 18.763], [-5.001, -2.246, 18.63], [-5.031, -8.994, 18.712], [-3.461, -3.876, 20.24], [-3.474, -0.648, 20.282], [-0.338, -0.642, 20.282], [-3.482, -7.315, 20.325], [-6.567, -7.304, 20.345], [-6.564, -3.896, 20.234], [-5.004, -5.565, 21.747], [-1.898, -2.243, 21.875], [-8.127, -8.968, 21.91]]}}], "run_times": ["structure search with the learned potential PET-MAD (186 atoms): 513 s on 16 vCPUs (Intel Xeon).", "structure search with the learned potential PET-MAD (186 atoms): 711 s on 16 vCPUs (AMD EPYC).", "r²SCAN relaxation of a contact's cell in our DFT code (186 atoms): 327 s on 16 vCPUs (Intel Xeon).", "r²SCAN single point of a contact's cell in our DFT code (186 atoms): 69 s on 32 vCPUs (AMD EPYC).", "r²SCAN single point of the bulk semiconductor in our DFT code (4 atoms): 6 s on 16 vCPUs (AMD EPYC).", "r²SCAN single points of the bulk references in our DFT code, 5 runs (1 to 4 atoms): 6 to 32 s each on 8 vCPUs (Intel Xeon).", "r²SCAN single points of the bulk references in our DFT code (1 atoms): 4 s on 16 vCPUs (AMD EPYC)."]}